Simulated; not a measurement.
{"property": "adsorption energy", "adsorbate": "AlCl3", "adsorbate_name": "aluminium trichloride", "adsorbate_formula": "AlCl3", "surface": "TiN(111), with a full layer of NH in the places of the next N", "series": ["Adsorption of the methylaluminium chlorides on TiN(111), with a full layer of NH in the places of the next N, changing the number of Cl", "Adsorption of compounds of Al on TiN(111), with a full layer of NH in the places of the next N, changing the ligands", "Adsorption of the compounds MCl3 on TiN(111), with a full layer of NH in the places of the next N, changing the central atom M", "Adsorption of AlCl3 on NHx-ended nitrides, changing the nitride", "Adsorption of AlCl3 on TiN(111), changing how the surface is ended"], "definition": "The energy of the slab with one adsorbate, less those of the relaxed clean slab and the free adsorbate, so that a negative one means binding. It has no zero-point, thermal or spin–orbit term.", "method": "Plane-wave PAW DFT, with a dipole correction and Gaussian smearing of 0.2 eV, extrapolated to none. r²SCAN+rVV10 relaxed the slabs at a cutoff of 570 eV with a shifted 2×2 mesh, and their energies are single points with a shifted 3×3 mesh. rev-vdW-DF2 and vdW-DF2 each relaxed the lowest structure and its references again, with no search of its own (so a looser form may be lower in it) and with the slab scaled to its own lattice, at 510 eV (570 for vdW-DF2). The free adsorbate is in a box, at Γ with 0.01 eV of smearing. The DFT code's cutoffs are the middle of a smooth edge, and its single points have its search for lower electronic states. The slab's runs have no spin.", "slab": "The slab was cut from the bulk crystal, with 7 atomic layers, of which 4 are Ti. The lowest 3 are held at the bulk's places. A held layer of O covers its back. Its cell has 48 Ti, 48 N, 12 H and 12 O, and one adsorbate on one side, which is 1.08 per nm².", "search": "The learned potential PET-MAD with D3 and another learned potential proposed poses from 208 starts and 72 further moves. DFT took a few steps in 8 trials, and went on to relax 2. The search was for the whole molecule, and didn't look for its reactions, whose products may lie much lower. Starts were put in contact, so a barrier may lie between the gas and a structure here.", "known_errors": "This sort of face wasn't checked against measurements. On others r²SCAN+rVV10 mostly bound small adsorbates too strongly, with mean errors of 23% for atoms, radicals and CO on bare metals, 31% for other molecules there and 41% on bare conducting compounds. Against the RPA on its own structures, on Cu, Ru, Mo and TiN, r²SCAN+rVV10 bound molecules more strongly by 0.42 eV on average (44%, in 38 cases), and atoms and radicals by 0.45 eV (12%, in 17). rev-vdW-DF2 did so by 21% and 13%. In 70 random cases, two searches that were at least as thorough as this one differed by over 0.05 eV in five (by up to 1.2 eV, or about 50%), and in a sixth only one of them found a minimum with the molecule whole. So a lower structure is missed in a few per cent or more. In 25 cases, 1.3 to 2 times the area moved the energy by 0.02 eV on average (1%), and 0.19 at most. On ten metallic faces two more held layers moved CO's and O's energies by 0.06 eV on average (2%), and by 0.13 at most.", "notes": ["The full, ordered layer is an idealised ending.", "The energies count from a single molecule, but its vapour can be largely dimers or larger clusters, from which it would bind less strongly."], "adsorption_energy_eV": {"r²SCAN+rVV10": -2.37, "rev-vdW-DF2": -2.15, "vdW-DF2": -1.74}, "agreement": "The 3 functionals agree on the sign. They span 0.63 eV, or 27% of r²SCAN+rVV10's value.", "the_same_from_half_of_Al2Cl6_eV": {"r²SCAN+rVV10": -1.65, "rev-vdW-DF2": -1.52, "vdW-DF2": -1.25}, "in_r²SCAN+rVV10": {"geometry": {"about": "A bond here is a distance within 0.4 Å of the sum of two covalent radii, or 0.3 Å with H.", "binding": "Its Al is bonded to 1 N of the surface. It accepts 6 hydrogen bonds. Within the slab 1 N–H bond opened and 1 N–H bond formed.", "bonds_to_the_surface": {"adsorbate Al (which had bonds to 3 Cl) to surface N (which had bonds to 1 H and 3 Ti)": {"ang": [1.86], "bond_index_ICOBI": [0.69]}}, "hydrogen_bonds_ang": [{"surface N–H···Cl": 2.3}, {"surface N–H···Cl": 2.33}, {"surface N–H···Cl": 2.35}, {"surface N–H···Cl": 2.36}, {"surface N–H···Cl": 2.41}, {"surface N–H···Cl": 2.42}], "height_of_its_lowest_Al_over_the_outermost_N_ang": 1.92, "its_most_changed_bonds_free_and_adsorbed_ang": {"Al–Cl": [[2.066, 2.181], [2.066, 2.172], [2.066, 2.17]]}, "angles_free_and_adsorbed_deg": {"at its bonded Al": [[120.0, 120.0, 120.0], [103.6, 104.9, 105.3]]}, "largest_move_in_the_slab_but_for_H_ang": {"N": 0.19}, "shortest_distance_to_its_periodic_images_ang": 7.44}, "parts_of_the_energy_eV": {"straining_the_slab": 1.21, "straining_the_adsorbate": 1.45, "joining_the_two_in_those_shapes": -5.03}, "rVV10's_term_within_the_whole_eV": -0.44, "bader_charges_e": {"net_on_the_adsorbate's_atoms": 0.02, "at_its_closest_bonds_before_and_after": {"adsorbate Al (which had bonds to 3 Cl)": [2.44, 2.48], "surface N (which had bonds to 1 H and 3 Ti)": [-1.45, -1.82]}}, "dipole_of_the_free_adsorbate_debye": 0.0, "work_function_clean_and_covered_eV": [2.49, 4.94], "vibrations": {"about": "Harmonic and unscaled. The slab is fixed but for atoms bonded to the adsorbate (unless 6.5 or more times as heavy as their partner), so some modes are partly the slab's. The zero-point change is with all of it fixed. The adsorbed list has only modes with over 12% of their kinetic energy on the adsorbate, so it may lack the Al–N stretching against the surface, in which mostly the slab's lighter atom moves. Modes against the surface are rough, and those under 100 cm⁻¹ aren't listed.", "free_per_cm": [626, 624, 385, 200, 146, 145], "adsorbed_per_cm": [755, 480, 475, 451, 444, 427, 246, 170, 170, 155, 142, 140], "change_of_zero_point_energy_on_adsorption_eV": 0.03}, "other_relaxed_structures": [{"binding": "Its Al is bonded to 3 N of the surface, in a hollow with no atom of the next layer beneath it. It accepts 3 hydrogen bonds.", "closest_bonds": ["adsorbate Al (which had bonds to 3 Cl) to surface N (which had bonds to 1 H and 3 Ti), 2.15 Å", "adsorbate Al (which had bonds to 3 Cl) to surface N (which had bonds to 1 H and 3 Ti), 2.15 Å"], "energy_from_the_same_zero_eV": -1.79}], "structure": {"about": "In Å, from the slab's nearest atom, with z along the outward normal.", "cell_ang": [[10.347, 0.0, 0.0], [-5.174, 8.961, 0.0], [0.0, 0.0, 31.0]], "adsorbate": ["Al 0.03 0.00 1.86", "Cl 2.02 -0.07 2.73", "Cl -1.04 -1.67 2.74", "Cl -0.86 1.78 2.76"], "nearest_atoms_of_the_slab": ["N 0.00 0.00 0.00", "H -2.06 1.93 0.80", "H 2.60 -1.41 0.92", "H -2.51 -1.57 0.92", "H -0.04 3.01 0.92", "H 2.60 1.40 0.92", "H -0.10 -2.97 0.92", "N -2.61 1.42 0.10", "N 2.59 -1.49 -0.09", "N -0.03 3.00 -0.10", "N -2.61 -1.50 -0.10", "H -3.24 0.89 0.71", "N 2.58 1.50 -0.09", "N -0.01 -2.99 -0.09", "Ti 0.85 -1.47 -1.10", "Ti 0.84 1.49 -1.10", "Ti -1.68 -0.03 -1.14", "H 5.02 -0.01 0.93", "H -2.59 -4.46 0.93", "H -2.59 4.48 0.93"]}}, "as_the_other_functionals_relaxed_it": {"rev-vdW-DF2": {"lattice_longer_by_percent": 0.1, "bond_from_its_Al_to_N_ang": 1.87}, "vdW-DF2": {"lattice_longer_by_percent": 2.5, "bond_from_its_Al_to_N_ang": 1.9}}, "orbital_levels_from_the_vacuum_eV": {"about": "An empty level within 1.2 eV of the vacuum is left out.", "r²SCAN+rVV10": {"free_adsorbate": {"highest_filled": -8.32, "lowest_empty": -1.8}}}, "runs_below": "They are those on the slab with its adsorbate, and any that ran out of memory. The references' had like inputs, and are left out with their warnings. The first steps were stopped after six on purpose, which the DFT code can call a failure.", "run_times": ["relaxations with a learned potential, and not DFT, 2 runs (124 atoms): 2 to 14 s each on one shared H100.", "anneals by molecular dynamics, and relaxations with a learned potential, and not DFT (124 atoms): 32 s on one shared H100.", "search for poses with the learned potential PET-MAD-S 1.6.0 and D3 (124 atoms): 885 s on 16 vCPUs (AMD EPYC).", "r²SCAN+rVV10 first steps from several poses in the DFT code, 2 runs (124 atoms): 491 to 530 s each on 8 vCPUs (AMD EPYC).", "r²SCAN+rVV10 forces at displaced structures, for vibrations, in the DFT code (124 atoms): 1,878 s on 8 vCPUs (AMD EPYC).", "run in the DFT code that needed more memory, 2 runs: 398 to 455 s each on 8 vCPUs (AMD EPYC).", "r²SCAN+rVV10 single point (124 atoms): 304 s on 16 vCPUs (AMD EPYC).", "r²SCAN+rVV10 single point (124 atoms): 355 s on 8 vCPUs (AMD EPYC).", "rev-vdW-DF2 relaxation (124 atoms): 125 s on 8 vCPUs (AMD EPYC).", "rev-vdW-DF2 single point (124 atoms): 96 s on 8 vCPUs (AMD EPYC).", "vdW-DF2 relaxation (124 atoms): 193 s on 8 vCPUs (AMD EPYC).", "vdW-DF2 single point (124 atoms): 74 s on 16 vCPUs (AMD EPYC)."]}